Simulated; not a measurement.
{"formula": "ZnPdGaO4", "space_group": "C2/m", "property": "relaxed structure and formation energy", "method": {"name": "r²SCAN", "program": "dft", "known_error": "On oxides and halides in our tests, it missed measured formation enthalpies by 0.07 eV per atom and volumes by 1% on average. Its competing phases and elements may have used one too. Put on one zero, their energies agreed within 0.13 meV per atom in nine of ten, but about one magnetic run in fifty ended in another state."}, "notes": ["A learned potential took the relaxation's first steps, and DFT finished it. No distortion of lower symmetry was looked for, except any that an order of spins or orbitals brings, so the crystal may be unstable against one.", "The hull is built from a list of measured and predicted phases of these elements, in the same method. Most of those were relaxed by a learned potential and then loosely by DFT, which in a few left the potential's cell as it was.", "In our tests the cohesive energies of 22 transition metals missed by 0.4 eV per atom on average, and a compound carries its elements' errors in proportion.", "A label such as Ga1 counts that element's sites, in the structure's order.", "Our list of phases has no other structure of this formula, so none was compared.", "Without a U, r²SCAN can turn an insulating oxide or halide with moments into a metal.", "r²SCAN can give a metal moments that are too large, or that the real one lacks, and can choose the wrong order."], "caution": "Some of these results are doubtful; see the notes after them.", "values": {"formation_energy_eV_per_atom": -1.359, "energy_above_hull_meV_per_atom": 84, "cohesive_energy_eV_per_atom": 4.18, "band_gap_eV": 0.0, "states_at_fermi_level_per_eV_per_atom": 0.03, "unenhanced_sommerfeld_coefficient_mJ_per_K2_per_mol_of_atoms": 0.08, "density_g_per_cm3": 6.6, "volume_Å3_per_atom": 10.98, "magnetic_order": "antiferromagnetic", "kind_of_order_is_decided_in_this_method": true, "net_moment_μB_per_formula_unit": 0.0, "dimensions_of_bonding": 3, "is_polar": false, "nearest_neighbours_Å": {"Ga–O": 1.91, "Zn–O": 1.92, "Pd–O": 2.03}, "neighbours": {"Zn": "4 O (1 at 1.92, 2 at 2.00 and 1 at 2.01 Å) [ZnO₄ tetrahedron, angles 102 to 114°]", "Pd": "6 O (2 at 2.03, 2 at 2.05 and 2 at 2.21 Å) [PdO₆ octahedron, angles 82 to 98°]", "Ga1 and Ga2": "6 O at 1.91 to 2.04 Å [GaO₆ octahedron, angles 83 to 97°]", "O1 and O2": "1 Ga at 1.91 to 1.98 Å, 1 Zn at 1.92 to 2.01 Å and 2 Pd at 2.05 to 2.21 Å", "O3": "1 Zn at 2.00 Å, 2 Ga at 2.02 and 2.04 Å and 1 Pd at 2.03 Å"}, "shortest_distances_of_other_pairs_Å": {"Pd–Ga": 2.98, "Ga–Ga": 3.01, "Pd–Pd": 3.04, "Zn–Pd": 3.47, "Zn–Ga": 3.51, "Zn–Zn": 3.54}, "lowest_mixture_of_other_formulas": [{"formula": "ZnGa2O4", "space_group": "Fd-3m", "share_of_atoms": 0.5, "formation_energy_eV_per_atom": -2.012, "structure_is_from": "the Materials Project"}, {"formula": "ZnPd3O6", "space_group": "Cmmm", "share_of_atoms": 0.238, "formation_energy_eV_per_atom": -0.772, "structure_is_by_analogy": true}, {"formula": "Zn2PdO4", "space_group": "P4_122", "share_of_atoms": 0.167, "formation_energy_eV_per_atom": -1.18, "structure_is_from": "Alexandria"}, {"formula": "PdO", "space_group": "P4_2/mmc", "share_of_atoms": 0.095, "formation_energy_eV_per_atom": -0.586, "structure_is_from": "the Materials Project"}], "energy_above_that_mixture_meV_per_atom": 84}, "structure": {"cell": {"a": 10.256, "b": 6.074, "c": 6.03, "beta": 125.04}, "sites": [["Zn", "4i", 0.3789, 0, 0.6223], ["Pd", "4e", 0.25, 0.25, 0], ["Ga", "2a", 0, 0, 0], ["Ga", "2c", 0, 0, 0.5], ["O", "4i", 0.2276, 0, 0.7138], ["O", "4i", 0.236, 0, 0.2144], ["O", "8j", 0.0091, 0.2236, 0.7611]], "relaxed_in": "r²SCAN", "before_relaxation": {"source": "a calculated one from the Alexandria database", "space_group": "Imma", "cell": {"a": 6.071, "b": 6.139, "c": 8.614}, "sites": [["Zn", "4e", 0, 0.25, 0.6256], ["Pd", "4a", 0, 0, 0], ["Ga", "4c", 0.25, 0.25, 0.25], ["O", "8h", 0, 0.0273, 0.2456], ["O", "8i", 0.2385, 0.25, 0.018]]}}, "notes_on_the_results": {"notes": ["The states at the Fermi level are averaged over about 0.1 eV. Its bands overlap so little that this average may be what gives it most of them, so they and the Sommerfeld coefficient are only rough.", "The crystal's relaxation began in space group Imma with 14 atoms in the primitive cell, and didn't keep that symmetry.", "Through its 4 O, Zn shares corners with 6 Pd and 6 Ga. Through its 6 O, Pd shares edges with 2 Pd and 4 Ga, and corners with 6 Zn. Through its 6 O, each Ga shares edges with 4 Pd and 2 Ga, and corners with 6 Zn.", "The formation energy is relative to hcp Zn, fcc Pd (ferromagnetic in r²SCAN, unlike the real metal; the moments lower that metal by about 10 meV per Pd atom), α-Ga and O₂ molecules.", "Any gap is under 0.05 eV, as the valence and conduction bands touch or nearly do. They are at most 0.04 eV apart."]}, "run_times": {"relaxation_and_ground_state": ["The learned potential PET-MAD, first guess at the structure, which DFT may not use (14 atoms): 10 s on 4 vCPUs (Intel Xeon).", "r²SCAN single point, 5 runs (14 atoms): from 12 s (192 k-points, light settings) to 22 s (4×4×4 k-mesh, spin-polarised) on 4 vCPUs (AMD EPYC), summing to 90 s.", "r²SCAN single point, 15 runs (spin-polarised): from 9 s (14 atoms, 192 k-points, light settings) to 44 s (28 atoms, 288 k-points) on 16 vCPUs, summing to 5.2 min.", "r²SCAN relaxation, 3 runs (spin-polarised): from 19 s (14 atoms, 288 k-points, 9 steps) to 76 s (28 atoms, 120 k-points, 11 steps) on 16 vCPUs, summing to 2.7 min.", "r²SCAN single point with band energies, 3 runs (28 atoms, 288 k-points, spin-polarised): from 21 s (bands at 15 k-points) to 85 s (bands at 232 k-points) on 16 vCPUs (AMD EPYC), summing to 2.4 min.", "Together these used 2.8 vCPU-hours."]}}